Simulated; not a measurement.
{"formula": "CaLa3Mg", "space_group": "C2/m", "property": "orbital make-up of the electronic states", "method": {"name": "r²SCAN, with Löwdin's projections of the states", "program": "our DFT code", "known_error": "In our tests on 61 crystals, our DFT code and VASP agreed within 0.05 eV on a centre and 1 point on a share nine times in ten, but another choice of orbitals often changes a share by 10 to 60% of itself, and typically moves a centre by 0.1 eV, or by 0.3 for an early metal's d and 0.7 for a metal's p."}, "notes": ["Our DFT code projects the states on free atoms' orbitals, made orthogonal by Löwdin's method, and our own script averages over energy, so counts and shares are approximate.", "The remaining notes are on the crystal's structure and ground state.", "r²SCAN can give a metal moments that are too large, or that the real one lacks, and can choose the wrong order."], "caution": "The crystal's structure or ground state is in some doubt; see the notes after the results.", "structure": {"cell": {"a": 14.114, "b": 3.83, "c": 13.357, "beta": 96.33}, "sites": [["Ca", "4i", 0.2231, 0, 0.2523], ["La", "4i", 0.034, 0, 0.6837], ["La", "4i", 0.1497, 0, 0.9453], ["La", "4i", 0.3617, 0, 0.5146], ["Mg", "4i", 0.4478, 0, 0.8775]], "relaxed_in": "r²SCAN", "starting_structure": "a calculated one from the Alexandria database"}, "values": {"filled_shells": null, "shares_at_the_fermi_level_percent": null}, "ground_state": {"method": "r²SCAN", "program": "our DFT code", "energy_above_hull_meV_per_atom": 43, "magnetic_order": "antiferromagnetic", "kind_of_order_is_decided_in_this_method": false}, "notes_on_the_results": {"notes": ["A run for this analysis departs from the ground state's: a moment differs by 0.18 μB. So one of the two isn't converged, or they are in different states. For that reason its figures, which follow, don't count as the crystal's values. Filled states per atom, of the shells that this analysis covers, with their centre, and in brackets their mean energies around the 10% and the 90% mark: La 5d, 2.6 electrons at −0.83 eV (−1.90 to −0.17); La 4f, 0.1 electrons at −0.51 eV (−1.31 to −0.07). Energies are from the Fermi level, and states are counted down to −12 eV, or −17 for La 5d. A shell may have gaps between its marks, and a little weight in a distant band can pull either one far out. The d shell of La is wide enough to take in part of its neighbours' states, so its count can be too high. The f shell of La is empty in the free atom, so what is counted in it is mixed in from other states, and depends much on the projection.", "A run for this analysis departs from the ground state's: a moment differs by 0.18 μB. So one of the two isn't converged, or they are in different states. For that reason its figures, which follow, don't count as the crystal's values. States at the Fermi level, per eV and per atom of each element: Ca 3d 0.433, La 5d 1.135 and La 4f 0.105. So the states there are 9% Ca 3d, 69% La 5d, 6% La 4f and 16% in other orbitals. The d shells of Ca and La are wide enough to take in part of their neighbours' states, so their shares can be too high. The f shell of La is empty in the free atom, so its share depends much on the projection. All the states, of both spins, per eV and atom: 0.984 at the Fermi level. Below it they average 1.256 over 0.3 eV and 1.205 over 1.5 eV, and above it 1.233 and 1.458. Within 1.5 eV of the Fermi level, and averaged over about 0.1 eV, that density is highest (2.30) at the upper end of that range. It is lowest (0.86) at −1.30 eV.", "The remaining notes are on the crystal's structure and ground state.", "The magnetic order is undecided, since the lowest states are too close to rank with confidence.", "In its magnetic order, a distortion shifts atoms by up to 0.03 Å, which is averaged out in the structure that is given."]}, "run_times": {"this_property": ["Our DFT code, r²SCAN single point with density of states, 6 runs (20 atoms, 450-point k-mesh for the density of states, spin-polarised): from 19 min (75 k-points) to 1.9 h (256 k-points) on 16 vCPUs (AMD EPYC), summing to 5.6 h.", "Our DFT code, r²SCAN single point with density of states, 2 runs (20 atoms, 75 k-points, 450-point k-mesh for the density of states, spin-polarised): 4.0 to 6.8 min each on 32 vCPUs (AMD EPYC).", "Together these used 95 vCPU-hours.", "Of these, the runs added for the analysis of the shells (methods run: r²SCAN) used 42 vCPU-hours.", "Of these, the runs added for the analysis of the Fermi level (methods run: r²SCAN) used 53 vCPU-hours.", "A calculation may also rest on runs that weren't added for it."]}}